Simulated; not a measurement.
{"material": "amorphous SiO₂/largely crystalline HfO₂ with an oxide layer of 50% In and 50% Nb, at 10.9×10¹⁴ cations/cm²", "family": "thinner and thicker dipole layers between amorphous silica and largely crystalline hafnia", "design": {"dopant": "Nb", "codopant": "In", "share": 50, "cations": 12}, "added_cations_1e14_per_cm2": {"In": 5.44, "Nb": 5.44}, "method": "Learned potentials made this structure. NEP89 quenched the two films, and PET-MAD relaxed them, and then, with every mass set to 25 u, melted the middle of the stack at 5000 K, held it at 3200 K for 4.5 ps, cooled it to 1400 K in 9 ps and then to 100 K, and relaxed it. r²SCAN at 500 eV (PAW, Γ point, dipole correction) then relaxed it for up to 12 steps, towards 0.12 eV/Å. Atoms tagged 0 stayed where the potentials put them, and those tagged 2 moved as one body. The undoped stacks' and crystalline oxides' values were calculated beforehand in the DFT code, with the same PAW files. A threshold shift is the vacuum step of a blank, which is the same stack with a layer of HfO₂, less this stack's. The blank's layer has as many cations as this one. What HSE06 adds to the blank is taken from a blank with eight. No cell was tested for whether bonds still join the silica to the hafnia.", "check_against_measurements": "At this dose the method failed its check. With La, Al and Y, mean shifts from the blank were 0.37 V off, where predicting no shift gives 0.29, though the three came out in the measured order. From the stack with no layer, which wasn't the check's zero, they were 0.20 V off. The measured values were interpolated or scaled from other doses, and the other elements and quantities are unchecked at this one. No measured shift was compared for In. No measured shift was compared for Nb.", "limits": "There is no silicon channel, gate metal or fixed charge, and the layer was put at the interface by hand. The potentials have no explicit long-range electrostatics. PET-MAD's energies favour large dipoles more than r²SCAN's do, so it probably exaggerates differences between layers. The slab's free faces can set its gap. The melt's height is fixed by an assumed volume for each oxide, which the added thickness mostly repeats.", "note": "This is one small glass. Its step scatters from glass to glass by 0.6 to 1.2 V, depending on the layer, so only the mean of many is a prediction. A state's shares are as the DFT code divides it among the atoms, and another division would give other shares.", "zero_of_the_shifts": "The blank only adds HfO₂ to HfO₂, which should shift nothing, yet its vacuum step lies 0.41 ± 0.05 V from that of the stack with no layer, for an unknown cause. So the zero of these shifts is unsure by about that much, and those from the blank were mostly more negative than the measured ones. This layer's mean shift is negative from the blank and positive from the stack with no layer, so the calculation doesn't show which way it moves a threshold.", "threshold_shift_of_all_cells_V": {"mean": -0.185, "standard_error": 0.071, "cells": 127, "mean_from_the_stack_with_no_layer": 0.226}, "r2SCAN": {"vacuum_step_hafnia_less_silica_eV": -1.167, "slab_gap_eV": 3.557, "highest_filled_state_shares": {"Si": 0.0, "O": 0.95, "Hf": 0.05, "In": 0.0, "Nb": 0.0}, "lowest_empty_state_shares": {"Si": 0.01, "O": 0.47, "Hf": 0.04, "In": 0.26, "Nb": 0.22}, "threshold_shift_V": -0.437, "largest_force_left_eV_per_angstrom": 0.104, "dopants": {"In": {"effective_coordination_number": 4.71, "oxygen_bond_angstrom": 2.129, "share_of_its_oxygens_on_Si": 0.24, "share_of_its_oxygens_on_Hf": 0.52}, "Nb": {"effective_coordination_number": 4.69, "oxygen_bond_angstrom": 1.914, "share_of_its_oxygens_on_Si": 0.22, "share_of_its_oxygens_on_Hf": 0.26}}, "Si_O_Si_bridges": 43, "oxygens_on_one_Si": 10, "O_O_bonds": 0}, "structure_from_the_learned_potentials": {"cell_angstrom": [10.5, 10.5, 31.0], "elements": "Si Si Si O Si O Si O O O O Si Si Si Si O O Si O Si Si O O Si O Si O O Si O O Si O Si O Si Si O Si Si Si O O O O O O O O Si O O O O Si O O O O O O O O O O O O O O O O O O Hf Hf O O O O O O O O O Hf O O O O O O O O Hf O O O Hf O Hf O O Hf O Hf Hf Hf O O O Hf O O Hf Hf O O Hf O O Hf Hf O O O Hf Hf O O Hf Hf O Hf O O O O Hf Hf O O Hf O O O In O In O O O O Nb O In O Nb O O Nb O O O In O O O O Nb Nb In O Nb O O O O O In O", "tags": "101111000111011101011101101001101000010001110000010101001001000001010111211112112111222122212111221211221122222222112222112121111211212112121221111111111111111111111111111111111111", "positions_angstrom": [[10.265, 8.762, 11.983], [4.583, 10.281, 6.253], [4.311, 7.336, 10.632], [9.793, 10.307, 12.161], [8.228, 6.556, 11.893], [8.554, 3.878, 10.135], [7.96, 3.932, 8.639], [3.571, 0.845, 5.495], [2.392, 4.998, 7.757], [2.345, 4.931, 13.162], [5.666, 6.938, 9.781], [6.917, 4.126, 16.996], [2.43, 1.911, 6.012], [3.684, 0.01, 11.257], [4.901, 2.703, 10.716], [2.938, 0.589, 9.914], [4.439, 0.126, 7.856], [3.838, 4.941, 12.487], [9.932, 1.533, 7.512], [7.858, 3.561, 11.539], [8.603, 0.685, 11.5], [4.234, 6.46, 11.998], [4.771, 2.489, 9.034], [1.943, 9.644, 13.668], [6.316, 3.33, 11.163], [3.667, 1.329, 8.658], [3.059, 6.731, 9.829], [2.744, 3.464, 5.584], [8.448, 7.494, 6.81], [8.749, 7.511, 16.355], [2.715, 0.063, 12.547], [3.612, 7.319, 6.54], [1.486, 6.333, 15.853], [7.721, 10.218, 6.072], [0.664, 5.128, 5.891], [2.115, 6.365, 8.589], [6.062, 6.389, 8.279], [8.467, 2.188, 12.161], [2.249, 4.91, 6.132], [8.604, 1.15, 8.365], [9.87, 1.815, 5.908], [3.838, 3.808, 11.281], [10.409, 8.483, 10.4], [8.622, 6.58, 10.317], [9.361, 3.34, 5.57], [0.924, 1.578, 5.443], [7.606, 2.42, 8.18], [9.434, 7.773, 8.088], [8.337, 8.736, 5.77], [9.906, 7.237, 9.506], [4.711, 6.505, 7.418], [4.804, 1.215, 11.406], [7.852, 10.403, 7.684], [7.29, 10.254, 11.773], [9.651, 4.77, 6.314], [9.295, 4.494, 7.886], [0.632, 6.237, 9.234], [6.132, 10.405, 5.726], [3.072, 6.178, 5.484], [8.0, 2.897, 17.178], [4.128, 8.732, 5.954], [7.008, 7.414, 7.504], [8.808, 6.131, 5.98], [6.715, 4.896, 8.268], [2.352, 7.602, 7.55], [6.195, 7.828, 15.027], [8.712, 0.802, 5.328], [1.117, 8.57, 12.774], [2.51, 1.845, 7.639], [8.889, 0.857, 9.918], [8.073, 4.974, 12.401], [0.132, 3.838, 15.297], [8.722, 1.711, 25.598], [3.263, 7.01, 21.482], [8.379, 10.35, 21.595], [2.124, 5.29, 21.647], [4.598, 8.791, 21.815], [8.692, 3.462, 23.644], [10.125, 5.127, 18.307], [1.424, 3.434, 20.047], [1.037, 8.697, 25.672], [1.665, 10.479, 19.973], [9.898, 5.109, 21.706], [1.834, 7.055, 19.827], [4.846, 5.199, 24.128], [8.726, 8.703, 25.608], [8.689, 10.45, 23.652], [6.956, 5.179, 18.239], [5.966, 3.452, 23.832], [3.476, 1.704, 25.61], [8.695, 6.961, 23.642], [4.545, 1.82, 22.052], [0.722, 6.956, 23.843], [3.073, 3.476, 21.518], [4.326, 3.585, 19.808], [9.739, 7.113, 19.914], [3.478, 8.694, 25.598], [7.436, 6.952, 25.224], [5.996, 1.381, 18.319], [10.102, 5.207, 24.129], [7.374, 5.147, 21.852], [9.587, 10.382, 19.933], [7.43, 3.457, 25.224], [3.443, 6.933, 23.65], [8.506, 6.915, 21.579], [3.09, 10.487, 21.531], [10.102, 8.702, 24.141], [3.436, 10.456, 23.653], [3.437, 3.444, 23.644], [3.476, 5.19, 25.604], [10.103, 1.705, 24.136], [1.035, 1.705, 25.666], [1.033, 5.205, 25.662], [7.434, 10.454, 25.232], [5.971, 8.48, 20.083], [7.129, 8.457, 18.221], [0.714, 3.455, 23.846], [2.187, 10.45, 25.242], [6.287, 8.7, 25.656], [0.715, 10.452, 23.858], [8.413, 3.321, 21.525], [5.926, 5.164, 20.382], [6.281, 5.203, 25.653], [2.044, 8.691, 21.686], [8.723, 5.211, 25.595], [0.694, 5.334, 20.084], [5.81, 1.705, 20.476], [8.862, 10.325, 16.98], [7.31, 1.631, 21.926], [2.186, 6.947, 25.235], [0.589, 8.776, 20.175], [7.154, 6.799, 20.062], [4.845, 1.704, 24.134], [9.868, 8.703, 21.973], [6.283, 1.71, 25.657], [9.864, 1.674, 21.997], [7.326, 8.603, 21.75], [4.854, 8.698, 24.131], [0.499, 1.626, 20.24], [5.961, 10.454, 23.848], [9.229, 2.641, 19.73], [2.186, 3.451, 25.233], [5.968, 6.949, 23.833], [4.622, 5.115, 21.995], [1.069, 10.433, 14.753], [10.047, 3.387, 17.226], [5.187, 9.805, 13.754], [8.513, 6.576, 18.21], [4.642, 6.795, 20.031], [2.872, 3.792, 15.967], [4.932, 4.601, 13.617], [2.99, 8.62, 14.375], [4.415, 8.803, 15.572], [6.847, 7.19, 12.521], [8.217, 1.144, 18.457], [7.368, 4.859, 15.646], [6.764, 9.154, 13.265], [4.057, 7.328, 16.586], [0.276, 1.568, 17.912], [1.68, 4.776, 14.977], [3.174, 1.839, 17.882], [5.332, 3.714, 17.016], [4.148, 0.645, 19.94], [6.313, 5.868, 14.292], [3.231, 10.064, 16.589], [7.911, 9.718, 14.532], [0.94, 8.702, 18.007], [4.507, 9.073, 18.776], [7.662, 8.981, 16.465], [3.632, 3.618, 17.807], [2.286, 7.124, 17.654], [2.553, 5.082, 18.283], [4.468, 0.246, 17.987], [2.018, 1.721, 21.768], [4.239, 8.959, 10.966], [5.748, 9.962, 16.52], [6.848, 3.374, 20.171], [6.892, 10.454, 20.119], [0.881, 10.391, 16.787], [9.282, 7.587, 12.591]]}, "structure_after_r2SCAN": {"cell_angstrom": [10.5, 10.5, 31.0], "elements": "Si Si Si O Si O Si O O O O Si Si Si Si O O Si O Si Si O O Si O Si O O Si O O Si O Si O Si Si O Si Si Si O O O O O O O O Si O O O O Si O O O O O O O O O O O O O O O O O O Hf Hf O O O O O O O O O Hf O O O O O O O O Hf O O O Hf O Hf O O Hf O Hf Hf Hf O O O Hf O O Hf Hf O O Hf O O Hf Hf O O O Hf Hf O O Hf Hf O Hf O O O O Hf Hf O O Hf O O O In O In O O O O Nb O In O Nb O O Nb O O O In O O O O Nb Nb In O Nb O O O O O In O", "tags": "101111000111011101011101101001101000010001110000010101001001000001010111211112112111222122212111221211221122222222112222112121111211212112121221111111111111111111111111111111111111", "positions_angstrom": [[10.454, 8.728, 11.975], [4.583, 10.281, 6.253], [4.346, 7.302, 10.625], [10.004, 10.286, 12.121], [8.372, 6.5, 11.887], [8.627, 3.86, 10.106], [7.96, 3.932, 8.639], [3.571, 0.845, 5.495], [2.392, 4.998, 7.757], [2.566, 4.807, 13.204], [5.695, 6.908, 9.779], [7.489, 3.946, 16.96], [2.43, 1.911, 6.012], [3.803, -0.028, 11.224], [5.02, 2.655, 10.698], [2.983, 0.585, 9.937], [4.439, 0.126, 7.856], [4.029, 4.902, 12.492], [9.932, 1.533, 7.512], [7.996, 3.504, 11.526], [8.773, 0.64, 11.489], [4.307, 6.432, 11.984], [4.771, 2.489, 9.034], [2.224, 9.504, 13.673], [6.458, 3.237, 11.141], [3.667, 1.329, 8.658], [3.076, 6.723, 9.825], [2.744, 3.464, 5.584], [8.448, 7.494, 6.81], [9.175, 7.305, 16.268], [2.928, -0.013, 12.57], [3.612, 7.319, 6.54], [1.886, 6.149, 15.9], [7.721, 10.218, 6.072], [0.664, 5.128, 5.891], [2.115, 6.365, 8.589], [6.062, 6.389, 8.279], [8.632, 2.143, 12.144], [2.249, 4.91, 6.132], [8.604, 1.15, 8.365], [9.87, 1.815, 5.908], [4.004, 3.78, 11.284], [10.53, 8.447, 10.385], [8.695, 6.565, 10.307], [9.361, 3.34, 5.57], [0.924, 1.578, 5.443], [7.606, 2.42, 8.18], [9.434, 7.773, 8.088], [8.337, 8.736, 5.77], [9.949, 7.237, 9.49], [4.711, 6.505, 7.418], [4.944, 1.152, 11.353], [7.852, 10.403, 7.684], [7.495, 10.176, 11.794], [9.651, 4.77, 6.314], [9.295, 4.494, 7.886], [0.641, 6.207, 9.215], [6.132, 10.405, 5.726], [3.072, 6.178, 5.484], [8.574, 2.724, 17.167], [4.128, 8.732, 5.954], [7.008, 7.414, 7.504], [8.808, 6.131, 5.98], [6.715, 4.896, 8.268], [2.352, 7.602, 7.55], [6.619, 7.71, 15.008], [8.712, 0.802, 5.328], [1.31, 8.502, 12.765], [2.51, 1.845, 7.639], [8.953, 0.828, 9.897], [8.25, 4.914, 12.391], [0.604, 3.602, 15.38], [9.511, 1.539, 25.573], [3.993, 6.852, 21.473], [9.106, 10.186, 21.588], [2.872, 5.124, 21.614], [5.338, 8.635, 21.795], [9.48, 3.29, 23.618], [10.772, 4.974, 18.338], [2.15, 3.249, 20.026], [1.826, 8.525, 25.646], [2.384, 10.292, 19.958], [10.648, 4.94, 21.687], [2.552, 6.93, 19.83], [5.635, 5.027, 24.103], [9.514, 8.532, 25.582], [9.478, 10.278, 23.626], [7.623, 5.04, 18.161], [6.755, 3.281, 23.806], [4.265, 1.532, 25.585], [9.484, 6.789, 23.617], [5.297, 1.666, 22.036], [1.51, 6.784, 23.817], [3.807, 3.297, 21.521], [5.017, 3.424, 19.802], [10.448, 6.954, 19.893], [4.266, 8.522, 25.573], [8.224, 6.78, 25.199], [6.638, 1.15, 18.288], [10.891, 5.036, 24.104], [8.11, 4.984, 21.808], [10.292, 10.21, 19.918], [8.219, 3.285, 25.199], [4.232, 6.761, 23.625], [9.24, 6.737, 21.554], [3.811, 10.308, 21.534], [10.891, 8.53, 24.116], [4.225, 10.284, 23.628], [4.226, 3.272, 23.619], [4.264, 5.018, 25.579], [10.891, 1.533, 24.111], [1.824, 1.533, 25.641], [1.821, 5.033, 25.637], [8.222, 10.282, 25.207], [6.675, 8.316, 20.061], [7.719, 8.337, 18.196], [1.503, 3.283, 23.82], [2.976, 10.279, 25.216], [7.075, 8.528, 25.63], [1.504, 10.28, 23.833], [9.144, 3.157, 21.504], [6.653, 4.997, 20.345], [7.07, 5.032, 25.628], [2.773, 8.521, 21.706], [9.511, 5.04, 25.57], [1.455, 5.168, 20.051], [6.525, 1.543, 20.446], [9.429, 10.121, 16.933], [8.044, 1.47, 21.896], [2.974, 6.775, 25.21], [1.294, 8.607, 20.19], [7.883, 6.639, 20.016], [5.634, 1.532, 24.108], [10.603, 8.538, 21.959], [7.072, 1.538, 25.632], [10.606, 1.51, 21.965], [8.057, 8.43, 21.707], [5.642, 8.526, 24.106], [1.229, 1.445, 20.209], [6.75, 10.282, 23.822], [9.94, 2.47, 19.692], [2.975, 3.279, 25.207], [6.756, 6.777, 23.808], [5.38, 4.935, 21.973], [1.409, 10.297, 14.79], [10.61, 3.199, 17.347], [5.507, 9.694, 13.802], [9.194, 6.446, 18.181], [5.374, 6.634, 20.029], [3.385, 3.684, 16.061], [5.168, 4.581, 13.582], [3.306, 8.503, 14.362], [4.788, 8.689, 15.534], [6.995, 7.113, 12.504], [8.868, 0.931, 18.452], [7.771, 4.599, 15.522], [7.081, 9.029, 13.279], [4.539, 7.127, 16.471], [0.896, 1.366, 17.931], [2.112, 4.577, 15.055], [3.788, 1.675, 17.945], [5.901, 3.543, 17.084], [4.854, 0.483, 19.953], [6.583, 5.729, 14.382], [3.723, 9.898, 16.634], [8.284, 9.609, 14.496], [1.472, 8.495, 18.015], [5.132, 8.901, 18.782], [8.15, 8.818, 16.409], [4.2, 3.455, 17.854], [2.822, 6.933, 17.618], [3.149, 4.956, 18.371], [5.072, 0.066, 17.997], [2.752, 1.543, 21.755], [4.309, 8.923, 10.915], [6.234, 9.769, 16.484], [7.571, 3.207, 20.132], [7.618, 10.298, 20.102], [1.323, 10.165, 16.807], [9.423, 7.568, 12.567]]}, "run_times": ["melt and quench of 2 cells with the learned potential PET-MAD, 64 runs (180 atoms): 2,372 to 5,645 s each on 4 vCPUs (AMD EPYC, Intel Xeon).", "r²SCAN relaxation, 128 runs (180 atoms): 135 to 1,018 s each on 16 vCPUs (AMD EPYC, Intel Xeon).", "HSE06 single point, 4 runs (180 atoms): 771 to 895 s each on 16 vCPUs (AMD EPYC)."]}